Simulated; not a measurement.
{"formula": "CuCdAlTe3", "space_group": "Cm", "property": "spin–orbit splittings at the band edges", "method": {"name": "r²SCAN with spin–orbit coupling", "program": "dft", "known_error": "In our tests on 11 semiconductors with no atom heavier than tellurium, r²SCAN's split-off energies were typically 5% under the measured ones (in Carrier and Wei, arXiv:cond-mat/0403409), while its gaps are usually too narrow, and its spin splittings have had only one test against measurement (Sakano et al., arXiv:1205.3005)."}, "notes": ["The bands, and so the gap, were made self-consistent with spin–orbit coupling, with no atom moved.", "The remaining notes are on the crystal's structure and ground state.", "r²SCAN+rVV10 puts Cu's and Ag's filled d levels too high, so such a compound's gap is typically 0.6 to 1.1 eV too narrow, and can close."], "caution": "Some of these results are doubtful; see the notes after them.", "structure": {"cell": {"a": 14.452, "b": 4.341, "c": 6.212, "beta": 115.34}, "sites": [["Cu", "2a", 0, 0, 0], ["Cd", "2a", 0.3327, 0, 0.3168], ["Al", "2a", 0.6598, 0, 0.6341], ["Te", "2a", 0.1513, 0, 0.8802], ["Te", "2a", 0.5046, 0, 0.2199], ["Te", "2a", 0.8348, 0, 0.606]], "relaxed_in": "r²SCAN+rVV10", "starting_structure": "a calculated one, made by putting other elements into a structure from the Materials Project or the Crystallography Open Database and relaxing it with the learned potential PET-OMat"}, "values": {"r²SCAN_gap_without_the_coupling_eV": 1.01, "r²SCAN_gap_with_the_coupling_eV": 0.92, "valence_top_at": "Γ", "conduction_bottom_at": "Γ", "valence_spin_splitting_meV": 1, "valence_spin_splitting_coefficient_α_eV_Å": 0.09, "conduction_spin_splitting_meV": 1, "conduction_spin_splitting_coefficient_α_eV_Å": 0.11}, "ground_state": {"method": "r²SCAN+rVV10", "program": "dft", "energy_above_hull_meV_per_atom": 16, "magnetic_order": "none"}, "notes_on_the_results": {"notes": ["Without the coupling, the valence edge at Γ has three levels within 305 meV. With it, the second pair of levels there lies 199 meV lower than the first, and the third 622 meV lower. The closest fit to one threefold level has a split-off energy of 477 meV. That doesn't count as a value, since levels so far apart may be unrelated, and fit by chance.", "Without the coupling, the conduction edge isn't a threefold level that lies clear of the other bands, so it gets no split-off energy.", "Spins at the valence edge: the band's two branches lie 1.0 meV apart. The edge lies 0.007 Å⁻¹ from Γ, where time reversal makes them meet, and under 1 meV higher than the band there. Near Γ they part by 2αk, with a linear coefficient α of 0.09 eV Å across [1 0 −3] and next to nothing along it. The spins mix Rashba's pattern with Dresselhaus's. Their component along any one axis makes up at most 68% of their squared length, with each direction of k weighted by its splitting squared. But the spin–orbit field that splits the branches keeps less to one axis than the spins do, since they follow it more fully along some axes than along others. The field's share, which is the largest α² over the sum of α² along α's three principal axes, is 60%, and counts as the overall share.", "Spins at the conduction edge: the band's two branches lie within 1 meV of each other. Near Γ they part by 2αk, with a linear coefficient α of 0.11 eV Å along [1 0 1] and next to nothing across it. The spins keep mostly to one axis, along [0 1 0]. Their component along it makes up 95% of their squared length, with each direction of k weighted by its splitting squared."]}, "run_times": {"this_property": ["r²SCAN single point, 2 runs (6 atoms): 5 s (48 k-points) and 15 s (243 k-points) on 4 vCPUs (AMD EPYC).", "r²SCAN single point with band energies, 2 runs (6 atoms, 48 k-points): 7 s (bands at 5 k-points) and 20 s (bands at 110 k-points) on 4 vCPUs (AMD EPYC).", "r²SCAN+SOC single point with band energies (6 atoms, 48 k-points, with a search for the band edges): 2.9 min on 16 vCPUs (AMD EPYC).", "Together these used 50 vCPU-minutes."]}}